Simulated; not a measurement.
{"formula": "SrCa2Se3", "space_group": "P-3m1", "property": "point defect", "of": {"defect": "La on Ca's site"}, "method": {"name": "HSE06 supercell at one k-point, with the atoms held where r²SCAN+rVV10 left them after a search in PBEsol, and corrected for its size", "program": "VASP 6.6.1, with our DFT code for the band gap and the permittivities, and pydefect 0.10.1 for the correction"}, "notes": ["Charges from +1 to −1 were calculated, in a supercell of 54 atoms whose images lie 12.8 Å apart. There, at one mean-value k-point, away from Γ, VASP relaxed ten defect structures with PBEsol, and then, with r²SCAN+rVV10, the best at each charge that the defect held. A relaxation stops, often at its first step in the second functional, once it is predicted to gain under 4 meV more in the first or 8 meV in the second, and that gain is counted. One that runs out of steps may have up to 50 meV left. The size correction (after Kumagai and Oba) uses a static permittivity of 10.6 to 10.7 by axis.", "Only the nearest neighbours are listed, so longer bonds may be left out.", "The remaining notes are on the crystal's structure and ground state.", "The gap in r²SCAN+rVV10 is typically 20 to 30% too narrow, by our tests."], "caution": "Some of these results are doubtful; see the notes after them.", "values": {"host_band_gap_eV": 2.97, "stable_charges": [1, 0], "transition_levels": [{"charges": "+1/0", "above_valence_band_eV": null, "below_conduction_band_eV": null}]}, "structure": {"cell": {"a": 4.255, "c": 10.437}, "sites": [["Sr", "1a", 0, 0, 0], ["Ca", "2d", "1/3", "2/3", 0.3388], ["Se", "1b", 0, 0, 0.5], ["Se", "2d", "1/3", "2/3", 0.8217]], "relaxed_in": "r²SCAN+rVV10", "starting_structure": "a calculated one from the Open Quantum Materials Database"}, "ground_state": {"method": "r²SCAN+rVV10", "program": "our DFT code", "energy_above_hull_meV_per_atom": 9, "magnetic_order": "none"}, "notes_on_the_results": {"notes": ["VASP then ran HSE06 on two of the defect's structures and on the perfect cell, with the atoms held. Those are the states that were stable in r²SCAN or might become so, with any other spin that lay lowest in PBEsol but that neither of the two could hold, and the hybrid hasn't tested any other charge. The valence-band top is the perfect cell's highest level, moved by r²SCAN's step from its k-point to the true top, and the gap of 3.0 eV is HSE06's by our DFT code.", "A carrier is widely spread in the hybrid. In so small a cell its exchange with itself and the size correction then make its level too deep, so that isn't settled.", "As the Fermi level rises through the gap, the defect's charge goes from +1 to 0. (+1/0) isn't settled, and came out 2.82 eV above the valence-band top and 0.14 eV below the conduction-band bottom. No negative state was found to be stable in the gap.", "Counting from the valence-band top, the study from r²SCAN+rVV10's energies, in the same gap, has (+1/0) at 2.89 eV.", "At a charge of +1, it has 6 Se at 2.98 Å, where Ca had 6 Se at 2.98 Å. At a charge of 0, with one unpaired electron, it has 6 Se at 2.99 Å, where Ca had 6 Se at 2.98 Å.", "At a charge of 0 a carrier has a wide orbital, which in so small a cell gains up to 0.09 eV too much by exchange with itself, so it may be bound that much less.", "Where La has a partly filled d or f shell, its levels are less sure, since its structures and spins come from semilocal functionals, and a hybrid too can misplace such a shell. At a charge of −1 the extra electrons spread widely from each of the search's usual starting structures that settled in PBEsol, whose conduction band lies too low. So four distorted starting structures were relaxed again at a k-point where that band lies 0.55 eV higher. None gave a settled structure with those electrons localised in the gap. A DX centre isn't ruled out.", "HSE06 often makes so wide a gap too narrow, by a few tenths of an eV or, in the widest, by over 2 eV, so levels may lie further from one edge or both than is given, and one just inside the true gap may be missed."], "on_the_method": {"known_error": "Twenty donors' levels were 0.13 eV from measured ones on average, but the eight deeper than 0.1 eV were 0.3 off and the worst 1.2."}}, "run_times": {"this_property": ["Our DFT code, r²SCAN single point, 2 runs (6 atoms): 6 s (81 k-points) and 8 s (243 k-points) on 4 vCPUs (AMD EPYC).", "Our DFT code, r²SCAN single point with band energies, 2 runs (6 atoms, 81 k-points): 7 s (bands at 11 k-points) and 13 s (bands at 58 k-points) on 4 vCPUs (AMD EPYC).", "Our DFT code, HSE06 single point with band energies (6 atoms, 81 k-points, bands at 1 k-point): 24 s on 16 vCPUs (AMD EPYC).", "Our DFT code, r²SCAN single point with band energies (6 atoms, 144 k-points, bands at 4 k-points): 8 s on 4 vCPUs (Intel Xeon).", "Our DFT code, r²SCAN DFPT Γ-point phonons, permittivity and Born charges with their ground state (6 atoms, 81 k-points, further k-points of its own for the field's response): 14 s on 16 vCPUs (AMD EPYC).", "pydefect, finite-size charge corrections, 10 runs: 2 to 3 s each on 4 vCPUs, summing to 21 s.", "Its runs, timed or not, include those on the perfect crystal, and the semilocal search for the defect's structures."]}}